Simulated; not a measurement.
{"formula": "KMn(CN)3", "space_group": "P2_1/c", "property": "a calculation that gave no result", "of": {"calculation": "magnetocrystalline anisotropy", "settings": {"functional": "r2SCAN", "self-consistent": false}}, "method": {"name": "magnetocrystalline anisotropy, for the crystal as relaxed in r²SCAN", "program": "dft"}, "notes": ["The remaining notes are on the crystal's structure and ground state.", "r²SCAN can choose the wrong magnetic order, or give one to a crystal that really has none."], "caution": "The crystal's structure or ground state is in some doubt; see the notes after the results.", "structure": {"cell": {"a": 6.777, "b": 7.376, "c": 11.997, "beta": 123.34}, "sites": [["K", "4e", 0.2178, 0.0769, 0.7447], ["Mn", "2a", 0, 0, 0], ["Mn", "2d", 0.5, 0, 0.5], ["C", "4e", 0.2384, 0.1485, 0.4646], ["C", "4e", 0.3182, 0.7202, 0.9611], ["C", "4e", 0.3836, 0.0179, 0.3137], ["N", "4e", 0.0807, 0.2414, 0.4434], ["N", "4e", 0.205, 0.648, 0.4378], ["N", "4e", 0.3122, 0.032, 0.2002]], "relaxed_in": "r²SCAN", "starting_structure": "a measured one from the Crystallography Open Database"}, "ground_state": {"method": "r²SCAN", "program": "dft", "energy_above_hull_meV_per_atom": 138, "magnetic_order": "ferrimagnetic", "kind_of_order_is_decided_in_this_method": false}, "notes_on_the_results": {"notes": ["The anisotropy is not settled, since the spins' response to spin–orbit coupling comes out unstable. An unstable response may be the method's fault, or the calculated collinear order may be no minimum.", "The remaining notes are on the crystal's structure and ground state.", "The magnetic order is undecided, since the lowest states are too close to rank with confidence.", "Against the structure on which the magnetic orders were first compared, the lowest one's relaxation strains the crystal by up to 3.0% and shifts atoms by up to 0.08 Å.", "Calculated moments can open a gap as narrow as this crystal's in one that is really a metal, as r²SCAN's do in TaSe₂, though a real gap may also be wider."]}, "run_times": {"this_calculation": ["r²SCAN single point with force-theorem magnetic anisotropy, stopped by an error, 3 runs (32 atoms, 36 k-points, spin-polarised): 87 s to 2.5 min each on 16 vCPUs (AMD EPYC), summing to 5.5 min."]}}